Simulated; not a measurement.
{"material": "amorphous SiO₂/largely crystalline HfO₂ with an oxide layer of 75% Ta and 25% Dy", "family": "dipole layers between amorphous silica and largely crystalline hafnia", "design": {"dopant": "Dy", "codopant": "Ta", "share": 75}, "added_cations_1e14_per_cm2": {"Dy": 1.81, "Ta": 5.44}, "method": "Learned potentials made this structure. NEP89 quenched the two films, and PET-MAD relaxed them, and then, with every mass set to 25 u, melted the middle of the stack at 5000 K, held it at 3200 K for 4.5 ps, cooled it to 1400 K in 9 ps and then to 100 K, and relaxed it. r²SCAN in our DFT code at 500 eV (PAW, Γ point, dipole correction) then relaxed it for up to 12 steps, towards 0.12 eV/Å. Atoms tagged 0 stayed where the potentials put them, and those tagged 2 moved as one body. The undoped stacks' and crystalline oxides' values were calculated beforehand in our DFT code, with the same PAW files. A threshold shift is the vacuum step of a blank, which is the same stack with a layer of HfO₂, less this stack's. The learned potential is poor for open 4f shells, so it melted Y in place of Dy, and only the DFT relaxation tells the two apart. There Dy is trivalent, with its 4f electrons held in the core, so their levels are left out of the gap.", "check_against_measurements": "This method missed its check: for six elements, differences between mean shifts were 0.32 V off, where 0.25 was allowed and predicting no change gives 0.44. That supports a large change's direction, and not its size. The other quantities are unchecked. Measured with Dy alone, in other stacks: about −0.25 V from a 1 nm cap, of which an unknown share reached the interface (Van Elshocht et al., Journal of Vacuum Science and Technology B 27, 209, 2009).", "limits": "There is no silicon channel, gate metal or fixed charge, and the layer was put at the interface by hand. The potentials have no explicit long-range electrostatics. PET-MAD's energies favour large dipoles more than r²SCAN's do, so it probably exaggerates differences between layers. The slab's free faces can set its gap. The melt's height is fixed by an assumed volume for each oxide, which the added thickness mostly repeats.", "note": "This is one small glass. Its step scatters from glass to glass by 0.6 to 1.2 V, depending on the layer, so only the mean of many is a prediction. A state's shares are as our DFT code divides it among the atoms, and another division would give other shares.", "caution": "Some of these results are doubtful; see the notes after them.", "zero_of_the_shifts": "The blank only adds HfO₂ to HfO₂, which should shift nothing, yet its vacuum step lies 0.26 ± 0.05 V from that of the stack with no layer, for an unknown cause. So the zero of these shifts is unsure by about that much, and those from the blank were mostly more negative than the measured ones. This layer's mean shift is negative from the blank and positive from the stack with no layer, so the calculation doesn't show which way it moves a threshold.", "threshold_shift_of_all_cells_V": {"mean": -0.129, "standard_error": 0.079, "cells": 127, "mean_from_the_stack_with_no_layer": 0.136}, "r2SCAN": {"vacuum_step_hafnia_less_silica_eV": -1.157, "slab_gap_eV": 4.114, "highest_filled_state_shares": {"O": 0.96, "Si": 0.0, "Hf": 0.04, "Dy": 0.0, "Ta": 0.0}, "lowest_empty_state_shares": {"O": 0.36, "Si": 0.0, "Hf": 0.17, "Dy": 0.01, "Ta": 0.46}, "threshold_shift_V": -0.014, "largest_force_left_eV_per_angstrom": 0.07, "dopants": {"Dy": {"effective_coordination_number": 6.3, "oxygen_bond_angstrom": 2.293, "share_of_its_oxygens_on_Si": 0.0, "share_of_its_oxygens_on_Hf": 0.75}, "Ta": {"effective_coordination_number": 4.69, "oxygen_bond_angstrom": 1.91, "share_of_its_oxygens_on_Si": 0.15, "share_of_its_oxygens_on_Hf": 0.62}}, "Si_O_Si_bridges": 45, "oxygens_on_one_Si": 6, "O_O_bonds": 0}, "structure_from_the_learned_potentials": {"cell_angstrom": [10.5, 10.5, 30.0], "elements": "O O O O O Si Si O O O O O O O Si O O Si O O O Si Si Si Si O O Si O O O Si O Si O O O O O O O Si O O O Si O Si O O Si Si O O Si O Si O O Si Si O O O Si O Si O O Si O Si Hf Hf Hf Hf Hf O O O O Hf O O Hf O Hf Hf Hf O O O O Hf O Hf O O O O O O O O O O O O O O O Hf Hf O Hf O Hf O O O Hf O Hf O O O O Hf O Hf O Hf Hf Hf O O O O O O O O O Hf O Dy Ta O Ta O O O O Ta Ta O O O O O Ta Dy O O O O Ta O O O", "tags": "11101111001111100001111010001011000001101101100001000001001011000110000121212121212221212211122211122221221121121221221211112211111121221221221111111111111111111111111111", "positions_angstrom": [[3.801, 8.314, 12.559], [2.785, 7.272, 10.432], [1.982, 4.548, 10.292], [6.349, 4.383, 5.948], [6.944, 8.873, 9.566], [3.669, 6.895, 11.757], [1.965, 4.446, 11.925], [5.153, 6.264, 11.569], [3.03, 7.819, 6.3], [0.044, 4.913, 8.679], [10.048, 0.301, 10.259], [8.341, 1.954, 11.897], [6.766, 10.364, 16.957], [7.331, 4.648, 11.484], [2.977, 9.722, 12.356], [4.617, 9.996, 6.469], [5.6, 1.878, 5.954], [1.66, 4.864, 8.735], [2.139, 3.711, 7.703], [2.862, 5.688, 12.469], [7.614, 7.252, 11.581], [7.824, 3.176, 10.951], [2.476, 8.664, 9.625], [7.954, 4.515, 6.212], [6.656, 6.062, 11.0], [3.749, 8.804, 8.649], [10.024, 2.492, 7.634], [2.183, 3.877, 6.082], [9.167, 3.326, 10.075], [4.959, 3.397, 8.028], [1.924, 9.809, 13.557], [0.158, 4.953, 14.309], [3.728, 3.622, 5.652], [8.817, 10.15, 6.348], [9.662, 0.844, 5.617], [1.021, 2.878, 5.486], [1.15, 9.013, 8.647], [6.622, 2.708, 10.015], [6.531, 6.312, 9.392], [2.187, 6.271, 8.14], [0.561, 4.525, 12.756], [3.924, 2.079, 11.793], [5.723, 0.973, 8.427], [9.473, 8.354, 10.014], [2.344, 9.729, 10.843], [6.803, 7.678, 8.499], [1.872, 5.429, 5.673], [10.202, 9.527, 9.131], [5.679, 7.827, 7.33], [3.872, 0.568, 12.36], [5.149, 3.364, 6.4], [10.038, 2.383, 6.006], [9.385, 9.998, 7.85], [8.171, 4.303, 7.828], [5.798, 0.552, 6.845], [4.086, 2.129, 10.189], [9.48, 3.697, 8.576], [8.848, 3.365, 5.466], [10.052, 0.324, 13.005], [4.233, 8.568, 7.135], [8.036, 8.583, 10.765], [4.233, 9.862, 16.781], [7.244, 10.468, 6.465], [8.555, 5.945, 5.696], [9.135, 7.288, 6.415], [2.646, 2.99, 12.251], [5.33, 2.327, 9.179], [8.223, 7.359, 7.774], [0.26, 7.228, 6.593], [1.817, 6.752, 6.628], [8.934, 8.699, 5.614], [9.182, 0.552, 11.66], [1.024, 1.326, 24.098], [0.385, 4.537, 20.285], [3.618, 3.076, 23.013], [10.312, 8.285, 20.26], [8.866, 6.576, 22.989], [4.241, 3.019, 20.682], [2.502, 4.824, 22.717], [1.192, 8.101, 18.324], [7.747, 4.827, 22.705], [4.892, 4.992, 20.35], [4.989, 3.08, 24.486], [7.431, 10.07, 24.523], [6.283, 1.324, 24.109], [6.365, 10.004, 20.404], [3.619, 6.578, 23.01], [10.438, 2.542, 16.885], [8.864, 10.076, 22.988], [2.175, 3.073, 24.534], [9.379, 1.403, 18.786], [7.171, 8.118, 15.516], [6.677, 4.394, 19.507], [6.284, 4.826, 24.106], [10.233, 3.075, 24.464], [1.028, 4.823, 24.1], [1.142, 10.07, 19.85], [9.183, 2.971, 20.788], [1.571, 1.409, 17.769], [5.028, 1.332, 22.527], [5.029, 8.326, 22.526], [7.432, 6.576, 24.52], [2.174, 6.576, 24.526], [2.648, 4.761, 19.726], [7.748, 8.325, 22.702], [10.275, 1.329, 22.508], [3.905, 10.073, 20.99], [3.847, 1.079, 18.82], [10.276, 8.33, 22.51], [6.258, 6.658, 20.575], [8.944, 6.826, 20.916], [6.285, 8.323, 24.104], [7.774, 6.474, 19.264], [7.432, 3.077, 24.522], [1.027, 8.327, 24.097], [4.004, 3.58, 17.487], [3.617, 10.079, 23.009], [4.988, 10.079, 24.481], [10.009, 8.465, 14.951], [2.173, 10.076, 24.53], [2.368, 9.968, 18.047], [0.945, 6.53, 20.367], [5.11, 8.393, 20.388], [10.19, 0.882, 15.756], [10.234, 6.577, 24.464], [4.988, 6.577, 24.486], [0.792, 3.765, 18.338], [2.572, 6.768, 19.161], [9.203, 10.063, 20.857], [2.636, 2.856, 18.891], [7.32, 5.905, 17.132], [0.039, 1.132, 20.431], [8.865, 3.076, 22.99], [5.095, 1.108, 20.45], [2.5, 1.328, 22.714], [10.276, 4.824, 22.512], [0.315, 3.698, 15.326], [2.503, 8.329, 22.716], [5.026, 4.83, 22.527], [9.152, 4.924, 19.239], [10.232, 10.082, 24.463], [7.747, 1.325, 22.711], [6.287, 8.186, 18.477], [0.946, 7.499, 16.25], [8.051, 9.875, 11.704], [5.227, 1.457, 16.975], [5.747, 8.698, 16.754], [1.36, 2.668, 20.58], [4.976, 3.094, 14.421], [5.208, 2.751, 12.545], [8.887, 8.236, 18.863], [1.574, 9.458, 16.188], [4.576, 5.94, 18.539], [4.052, 5.448, 16.748], [8.329, 6.638, 15.807], [4.298, 4.776, 14.965], [3.919, 1.848, 15.162], [2.34, 6.09, 17.126], [3.765, 6.722, 20.916], [3.622, 8.52, 18.976], [0.327, 10.093, 14.593], [7.872, 10.192, 18.861], [6.639, 1.799, 19.098], [4.732, 7.136, 16.185], [6.368, 2.773, 15.509], [1.094, 6.192, 14.756], [8.108, 3.164, 19.08], [9.065, 5.498, 14.449], [8.561, 3.22, 17.296], [9.776, 6.738, 16.935]]}, "structure_after_r2SCAN": {"cell_angstrom": [10.5, 10.5, 30.0], "elements": "O O O O O Si Si O O O O O O O Si O O Si O O O Si Si Si Si O O Si O O O Si O Si O O O O O O O Si O O O Si O Si O O Si Si O O Si O Si O O Si Si O O O Si O Si O O Si O Si Hf Hf Hf Hf Hf O O O O Hf O O Hf O Hf Hf Hf O O O O Hf O Hf O O O O O O O O O O O O O O O Hf Hf O Hf O Hf O O O Hf O Hf O O O O Hf O Hf O Hf Hf Hf O O O O O O O O O Hf O Dy Ta O Ta O O O O Ta Ta O O O O O Ta Dy O O O O Ta O O O", "tags": "11101111001111100001111010001011000001101101100001000001001011000110000121212121212221212211122211122221221121121221221211112211111121221221221111111111111111111111111111", "positions_angstrom": [[3.85, 8.379, 12.519], [2.762, 7.312, 10.455], [2.043, 4.562, 10.267], [6.349, 4.383, 5.948], [6.957, 8.864, 9.578], [3.721, 6.948, 11.736], [2.054, 4.488, 11.89], [5.211, 6.355, 11.531], [3.03, 7.819, 6.3], [0.044, 4.913, 8.679], [10.038, 0.304, 10.25], [8.3, 1.94, 11.875], [7.202, 10.792, 16.824], [7.338, 4.65, 11.486], [3.082, 9.808, 12.286], [4.617, 9.996, 6.469], [5.6, 1.878, 5.954], [1.66, 4.864, 8.735], [2.139, 3.711, 7.703], [3.014, 5.676, 12.438], [7.68, 7.233, 11.568], [7.817, 3.176, 10.937], [2.478, 8.693, 9.62], [7.954, 4.515, 6.212], [6.699, 6.073, 10.982], [3.749, 8.804, 8.649], [10.024, 2.492, 7.634], [2.183, 3.877, 6.082], [9.171, 3.32, 10.075], [4.959, 3.397, 8.028], [2.002, 9.965, 13.449], [0.407, 5.278, 14.218], [3.728, 3.622, 5.652], [8.817, 10.15, 6.348], [9.662, 0.844, 5.617], [1.021, 2.878, 5.486], [1.15, 9.013, 8.647], [6.636, 2.736, 9.968], [6.56, 6.302, 9.376], [2.187, 6.271, 8.14], [0.655, 4.717, 12.682], [3.98, 2.148, 11.778], [5.723, 0.973, 8.427], [9.498, 8.345, 10.01], [2.419, 9.811, 10.792], [6.803, 7.678, 8.499], [1.872, 5.429, 5.673], [10.202, 9.527, 9.131], [5.679, 7.827, 7.33], [4.013, 0.628, 12.326], [5.149, 3.364, 6.4], [10.038, 2.383, 6.006], [9.385, 9.998, 7.85], [8.171, 4.303, 7.828], [5.798, 0.552, 6.845], [4.076, 2.158, 10.166], [9.48, 3.697, 8.576], [8.848, 3.365, 5.466], [10.081, 0.41, 12.986], [4.233, 8.568, 7.135], [8.067, 8.575, 10.765], [4.646, 10.324, 16.591], [7.244, 10.468, 6.465], [8.555, 5.945, 5.696], [9.135, 7.288, 6.415], [2.674, 3.013, 12.244], [5.329, 2.331, 9.172], [8.223, 7.359, 7.774], [0.26, 7.228, 6.593], [1.817, 6.752, 6.628], [8.934, 8.699, 5.614], [9.179, 0.564, 11.653], [1.542, 1.724, 23.939], [0.878, 4.935, 20.136], [4.136, 3.474, 22.854], [10.793, 8.68, 20.089], [9.384, 6.974, 22.83], [4.726, 3.425, 20.543], [3.02, 5.222, 22.558], [1.651, 8.449, 18.19], [8.265, 5.224, 22.546], [5.387, 5.389, 20.198], [5.507, 3.478, 24.327], [7.949, 10.468, 24.364], [6.801, 1.722, 23.95], [6.845, 10.415, 20.271], [4.137, 6.975, 22.851], [10.854, 2.896, 16.793], [9.382, 10.473, 22.83], [2.693, 3.471, 24.375], [9.858, 1.806, 18.623], [7.508, 8.532, 15.361], [7.143, 4.807, 19.346], [6.802, 5.223, 23.947], [10.751, 3.473, 24.306], [1.546, 5.221, 23.94], [1.616, 10.461, 19.666], [9.669, 3.341, 20.641], [2.031, 1.783, 17.604], [5.546, 1.73, 22.368], [5.547, 8.724, 22.367], [7.95, 6.974, 24.361], [2.692, 6.974, 24.367], [3.111, 5.152, 19.569], [8.266, 8.723, 22.543], [10.794, 1.727, 22.349], [4.388, 10.468, 20.824], [4.306, 1.485, 18.669], [10.794, 8.728, 22.351], [6.749, 7.065, 20.415], [9.44, 7.24, 20.75], [6.803, 8.721, 23.945], [8.257, 6.878, 19.106], [7.95, 3.475, 24.363], [1.545, 8.725, 23.938], [4.514, 3.996, 17.384], [4.135, 10.477, 22.85], [5.506, 10.477, 24.322], [10.178, 8.711, 15.043], [2.691, 10.474, 24.371], [2.808, 10.347, 17.852], [1.436, 6.922, 20.23], [5.59, 8.801, 20.223], [10.533, 1.229, 15.656], [10.752, 6.975, 24.305], [5.506, 6.975, 24.327], [1.245, 4.14, 18.192], [3.057, 7.156, 19.016], [9.7, 10.462, 20.692], [3.107, 3.255, 18.723], [7.732, 6.391, 17.012], [0.528, 1.529, 20.27], [9.383, 3.474, 22.831], [5.562, 1.514, 20.294], [3.018, 1.726, 22.556], [10.794, 5.222, 22.353], [0.658, 4.061, 15.244], [3.021, 8.727, 22.557], [5.544, 5.228, 22.368], [9.618, 5.31, 19.121], [10.75, 10.479, 24.304], [8.265, 1.723, 22.552], [6.751, 8.641, 18.342], [1.358, 7.755, 16.166], [8.095, 9.849, 11.728], [5.665, 1.876, 16.819], [6.172, 9.137, 16.623], [1.854, 3.059, 20.426], [5.327, 3.448, 14.238], [5.285, 2.892, 12.397], [9.37, 8.644, 18.682], [1.881, 9.757, 16.051], [5.051, 6.363, 18.403], [4.571, 5.873, 16.608], [8.783, 7.11, 15.683], [4.883, 5.196, 14.838], [4.228, 2.346, 15.115], [2.813, 6.435, 16.96], [4.254, 7.128, 20.751], [4.092, 8.925, 18.793], [0.495, 10.335, 14.559], [8.324, 10.591, 18.718], [7.105, 2.202, 18.973], [5.111, 7.595, 16.063], [6.778, 2.994, 15.19], [1.374, 6.532, 14.577], [8.574, 3.566, 18.952], [9.335, 5.849, 14.363], [8.974, 3.611, 17.16], [10.234, 6.933, 16.856]]}, "notes_on_the_results": {"known_limit": "Where our DFT code holds a lanthanide's 4f shell in the core, it uses pslibrary's PAW files with an added f projector. That projector was set by agreement with VASP, so a repeat in VASP isn't wholly independent. "}, "run_times": ["melt and quench of 2 cells with the learned potential PET-MAD, 64 runs (170 atoms): 2,599 to 6,915 s each on 4 vCPUs (AMD EPYC, Intel Xeon).", "r²SCAN relaxation in our DFT code, 128 runs (170 atoms): 125 to 1,267 s each on 16 vCPUs (AMD EPYC, Intel Xeon).", "HSE06 single point in our DFT code, 4 runs (170 atoms): 543 to 1,200 s each on 16 vCPUs (AMD EPYC, Intel Xeon)."]}